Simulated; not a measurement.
{"material": "TaIr₃ on AlN(0001)", "family": "contacts to nitride semiconductors", "design": {"semiconductor": "AlN", "face": "(0001)", "contact": "TaIr3"}, "name": "TaIr₃ on AlN(0001)", "semiconductor": "AlN", "semiconductor_face": "(0001)", "contact": "TaIr3", "contact_structure": "relaxed from COD 1538001", "contact_space_group": "Pm-3m", "spin": "none, so any magnetic order is left out", "terminating_element": null, "segregated_element": null, "method": "Periodic cells of alternating semiconductor and contact, each with two interfaces and its own orientation of the contact, which takes the strain. The learned potential PET-MAD chose each cell's endings and arrangement. Our DFT code then relaxed all but the semiconductor's middle in r²SCAN (PAW, 480 eV). A barrier joins r²SCAN's Fermi level to the bulk's HSE06 band edges through the electrostatic potential in that middle, with spin–orbit coupling in the valence edge. It is the named face's, and the interface energy is the mean of that face's and the opposite one's. The interface energy is against the bulk semiconductor and the strained contact, whose strain energy is the learned potential's, at the chemical potentials given, which are in the middle of any range that is left free, and against the pure element for any added atoms. That with no reservoir has each cell at the potentials that favour it least, of those that the two crystals allow. A relaxation has settled once its forces are under 0.12 eV/Å and the next step promises under 0.03 eV, or once they are under 0.35 eV/Å and two steps have gained under 0.03 eV.", "check_against_measurements": {"summary": "This method failed its comparison with measurements on such contacts. Against published electron barriers of 13 contacts on GaN and AlN, it was 1.16 eV off (root mean square), though studies of n-type and p-type layers differ by more than that among themselves. Within one study, the difference between two contacts was 1.00 eV off, which is worse than the 0.42 eV of predicting none. AlGaN₂, BN, most compounds and interface energies are unchecked. That comparison came before the search was made to favour stoichiometric faces, and a rerun of most of its cases was still worse than predicting none. The calculated gaps of GaN and AlN are 3.15 and 5.61 eV, against a measured 3.43 (Liu et al., MRS Proceedings) and 6.02 (Physical Review B 82, 075208, 2010). So these values are this method's, and aren't known to be a real contact's.", "properties": {}}, "notes": ["with one cell, the barrier is that of the arrangement found, and another search could give a different one", "on this polar face the barrier is rough, as the potential's slope in the semiconductor's middle is followed in a straight line to the face", "every interface is clean and at 0 K; the search lets the outer 3 to 4 Å of each crystal mix, which for a reactive metal can take up most or all of the contact, as that may be only 11 Å thick", "the search is short and can miss the lowest arrangement, and the barriers have no image lowering or band bending", "the k-mesh is shifted to leave out the zone's centre, so states at a band's very edge aren't sampled; a negative barrier means that the Fermi level lies in the band, and its size is rough", "VASP supplied the band edges' small steps from the k-mesh to the true extrema, and the spin–orbit shift", "in choosing the cells, any more or less N than a stoichiometric face has was priced at whichever end of the semiconductor's range of chemical potentials favours it least", "the search could add or remove outer atoms, so the element that meets the contact needn't be the one that usually ends this face"], "electron_barrier_eV": 3.39, "hole_barrier_eV": 2.22, "hse06_band_gap_eV": 5.61, "interface_energy_J_per_m2": 2.7, "interface_energy_with_no_reservoir_J_per_m2": 2.7, "values_are": "means over the cells", "cells_without_a_result": 0, "barrier_standard_error_eV": 0.27, "barrier_standard_error_is": "from the 0.27 eV by which such a contact's cells usually scatter", "chemical_potentials_against_the_elements_eV": {"Al": -1.63, "N": -1.63, "Ta": -1.5, "Ir": -0.5}, "cells": [{"contact_face": "(111)", "contact_strains_percent": [-2.4, -2.4], "area_angstrom2": 25.1, "formula": "Al27Ir18N27Ta6", "electron_barrier_eV": 3.39, "hole_barrier_eV": 2.22, "interface_energy_J_per_m2": 2.7, "rough_electron_barrier_at_the_opposite_face_eV": 2.12, "k_mesh": [6, 6, 1], "largest_force_eV_per_angstrom": 0.024, "relaxation_settled": true, "thickest_mixed_layer_angstrom": 0.0, "contact_atoms": 24, "contact_atoms_over_3.6_angstrom_from_the_semiconductors": 16, "structure_from_the_learned_potential": {"lattice_angstrom": [[0.0, 5.38, 0.0], [-4.659, -2.69, 0.0], [-1.561, -0.893, 36.38]], "species": ["Ta", "Ir", "Ir", "Ir", "Ir", "Ir", "Ir", "Ta", "N", "N", "N", "Al", "Al", "Al", "N", "N", "N", "Al", "Al", "Al", "N", "N", "N", "Al", "Al", "Al", "N", "N", "N", "Al", "Al", "Al", "N", "N", "N", "Al", "Al", "Al", "N", "N", "N", "Al", "Al", "Al", "N", "N", "N", "Al", "Al", "Al", "N", "N", "N", "Al", "Al", "Al", "N", "N", "N", "Al", "Al", "Al", "Ta", "Ir", "Ir", "Ir", "Ir", "Ir", "Ir", "Ta", "Ir", "Ta", "Ir", "Ir", "Ir", "Ta", "Ir", "Ir"], "cartesian_positions_angstrom": [[-3.107, 3.582, -14.528], [-3.119, 0.937, -14.537], [-0.809, 4.888, -14.536], [-0.729, 2.224, -14.537], [-2.26, 2.27, -12.371], [-0.004, 0.815, -12.372], [-2.393, -0.41, -12.371], [-4.657, 0.894, -11.92], [-3.177, 0.03, -10.271], [-1.489, 2.731, -10.271], [-4.652, 2.609, -10.267], [-1.614, -0.862, -9.662], [-3.042, 1.824, -9.661], [-0.003, 1.718, -9.661], [-3.095, 1.797, -7.788], [-1.562, -0.891, -7.788], [-0.001, 1.781, -7.788], [-1.549, 2.692, -7.162], [-4.659, 2.684, -7.163], [-3.111, 0.001, -7.162], [-3.108, -0.0, -5.283], [0.0, -0.003, -5.283], [-1.551, 2.69, -5.283], [-0.0, 1.792, -4.669], [-1.554, 4.483, -4.669], [-3.105, 1.793, -4.669], [0.0, 1.793, -2.781], [-1.553, 4.483, -2.781], [-3.106, 1.793, -2.781], [-3.106, 0.0, -2.193], [0.0, 0.0, -2.193], [-1.553, 2.69, -2.193], [-3.106, 0.0, -0.294], [0.0, 0.0, -0.294], [-1.553, 2.69, -0.294], [0.0, 1.793, 0.294], [-1.553, 4.483, 0.294], [-3.106, 1.793, 0.294], [0.0, 1.793, 2.193], [-1.553, 4.483, 2.193], [-3.106, 1.793, 2.193], [-3.106, 0.0, 2.781], [0.0, 0.0, 2.781], [-1.553, 2.69, 2.781], [-3.106, 0.0, 4.675], [0.0, -0.0, 4.692], [-1.553, 2.69, 4.687], [0.005, 1.799, 5.269], [-1.561, 4.485, 5.269], [-3.104, 1.786, 5.269], [-4.647, -0.883, 7.176], [-1.569, -0.891, 7.176], [-3.101, 1.778, 7.176], [0.0, 0.002, 7.719], [-1.553, 2.691, 7.744], [-3.106, 0.001, 7.795], [-0.0, 5.38, 9.587], [-1.553, 2.691, 9.633], [-3.107, -0.0, 9.805], [-3.124, 1.857, 10.289], [-0.047, 1.746, 10.291], [-1.489, 4.468, 10.292], [-3.11, -0.004, 12.763], [-0.793, 4.039, 12.742], [-3.112, 2.668, 12.743], [-0.767, 1.347, 12.742], [-2.333, -1.342, 15.014], [-4.657, -0.009, 15.012], [-2.342, 1.338, 15.013], [-0.006, -0.002, 14.936], [-3.885, -1.351, 17.277], [-1.558, 2.687, 17.322], [-1.557, -0.0, 17.278], [-3.892, 1.341, 17.279], [-0.784, 4.031, 19.546], [-3.112, -0.002, 19.579], [-3.11, 2.686, 19.548], [-0.783, 1.344, 19.549]]}, "structure_relaxed_in_r2scan": {"lattice_angstrom": [[0.0, 5.38, 0.0], [-4.659, -2.69, 0.0], [-1.551, -0.878, 36.355]], "species": ["Ta", "Ir", "Ir", "Ir", "Ir", "Ir", "Ir", "Ta", "N", "N", "N", "Al", "Al", "Al", "N", "N", "N", "Al", "Al", "Al", "N", "N", "N", "Al", "Al", "Al", "N", "N", "N", "Al", "Al", "Al", "N", "N", "N", "Al", "Al", "Al", "N", "N", "N", "Al", "Al", "Al", "N", "N", "N", "Al", "Al", "Al", "N", "N", "N", "Al", "Al", "Al", "N", "N", "N", "Al", "Al", "Al", "Ta", "Ir", "Ir", "Ir", "Ir", "Ir", "Ir", "Ta", "Ir", "Ta", "Ir", "Ir", "Ir", "Ta", "Ir", "Ir"], "cartesian_positions_angstrom": [[-3.1, 3.582, -14.486], [-3.112, 0.926, -14.519], [-0.795, 4.898, -14.514], [-0.74, 2.224, -14.518], [-2.259, 2.272, -12.342], [0.001, 0.821, -12.34], [-2.387, -0.407, -12.343], [-4.657, 0.897, -11.94], [-3.163, 0.028, -10.235], [-1.501, 2.727, -10.232], [-4.653, 2.625, -10.234], [-1.609, -0.862, -9.661], [-3.047, 1.825, -9.661], [-0.002, 1.727, -9.662], [-3.099, 1.797, -7.764], [-1.56, -0.892, -7.764], [-0.0, 1.785, -7.765], [-1.549, 2.692, -7.169], [-4.659, 2.686, -7.169], [-3.11, 0.002, -7.169], [-3.107, 0.0, -5.273], [-0.0, -0.001, -5.273], [-1.552, 2.69, -5.274], [-0.0, 1.793, -4.677], [-1.553, 4.483, -4.677], [-3.106, 1.793, -4.677], [0.0, 1.793, -2.781], [-1.553, 4.483, -2.781], [-3.106, 1.793, -2.781], [-3.106, 0.0, -2.193], [0.0, 0.0, -2.193], [-1.553, 2.69, -2.193], [-3.106, 0.0, -0.294], [0.0, 0.0, -0.294], [-1.553, 2.69, -0.294], [0.0, 1.793, 0.294], [-1.553, 4.483, 0.294], [-3.106, 1.793, 0.294], [0.0, 1.793, 2.193], [-1.553, 4.483, 2.193], [-3.106, 1.793, 2.193], [-3.106, 0.0, 2.781], [0.0, 0.0, 2.781], [-1.553, 2.69, 2.781], [-3.107, -0.002, 4.668], [-0.001, -0.001, 4.682], [-1.554, 2.688, 4.679], [0.004, 1.797, 5.274], [-1.561, 4.484, 5.273], [-3.106, 1.784, 5.273], [-4.65, -0.889, 7.17], [-1.57, -0.894, 7.169], [-3.104, 1.776, 7.169], [-0.002, -0.003, 7.736], [-1.555, 2.687, 7.753], [-3.108, -0.002, 7.809], [-0.003, 5.376, 9.599], [-1.555, 2.687, 9.632], [-3.108, -0.002, 9.774], [-3.121, 1.846, 10.293], [-0.043, 1.752, 10.294], [-1.504, 4.463, 10.294], [-3.104, 0.006, 12.816], [-0.786, 4.058, 12.749], [-3.1, 2.681, 12.743], [-0.758, 1.372, 12.744], [-2.322, -1.33, 15.031], [-4.653, 0.015, 15.036], [-2.325, 1.358, 15.031], [0.008, 0.018, 14.906], [-3.878, -1.336, 17.28], [-1.548, 2.702, 17.331], [-1.542, 0.015, 17.283], [-3.881, 1.362, 17.282], [-0.772, 4.048, 19.559], [-3.1, 0.014, 19.572], [-3.098, 2.703, 19.556], [-0.769, 1.358, 19.556]]}}], "run_times": ["structure search with the learned potential PET-MAD, 2 runs (78 to 137 atoms): 471 to 873 s each on 16 vCPUs (AMD EPYC).", "r²SCAN relaxation in our DFT code (78 atoms): 131 s on 16 vCPUs (Intel Xeon).", "r²SCAN single point in our DFT code (78 atoms): 341 s on 16 vCPUs (Intel Xeon)."]}